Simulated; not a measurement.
{"title": "BCl₃(g) → BCl₂* + Cl*, at the two atoms of one dimer (bare Ge and bare Sn) on otherwise H-covered Ge(001)-2×1", "sort": "dissociative adsorption", "process": "epitaxy on Ge from the vapour, or its doping, pretreatment or contamination", "equation": "BCl₃(g) → BCl₂* + Cl*", "surface": "H-covered Ge(001)-2×1: rows of dimers, eight to a cell. Each dangling bond bears H, except at the reacting site. The site is the two atoms of one dimer (Ge and Sn), which are bare. What it costs to uncover a site isn't counted. In the equation, * marks a group on the surface.", "molecules": ["boron trichloride"], "series": [{"series": "dissociative adsorption, as the site's atoms change (reaction: BCl₃(g) → BCl₂* + Cl*; crystal: Ge; face: (001)-2×1; cover of the other sites: H; site: the two atoms of one dimer)", "what_changes": "the site's atoms", "here": "at the two atoms of one dimer (bare Ge and bare Sn)"}, {"series": "dissociative adsorption, as the reaction changes (crystal: Ge; face: (001)-2×1; cover of the other sites: H; at the two atoms of one dimer (bare Ge and bare Sn))", "what_changes": "the reaction", "here": "BCl₃(g) → BCl₂* + Cl*"}, {"series": "dissociative adsorption, as the site changes (reaction: BCl₃(g) → BCl₂* + Cl*; crystal: Ge; face: (001)-2×1; cover of the other sites: H; site's atoms: Ge and Sn)", "what_changes": "the site", "here": "at the two atoms of one dimer (bare Ge and bare Sn)"}], "method": {"slab": "The slab has 7 atomic layers, and was built at the bulk's r²SCAN+rVV10 lattice constants. Its lowest two layers are held, as is the underside's ending of H. The top's reconstruction and cover were chosen, and weren't tested against others. For this record DFT relaxed all but the 64 held atoms of the slab's 158 (SnGe₁₁₁H₄₆), in a periodic cell of 16.00 by 16.00 Å at 90° (2.56 nm²) that is 25 Å high.", "dft": "Plane-wave PAW DFT in our DFT code, with a cutoff of 510 eV (around which the plane waves fade out), the single k-point (0.25, 0.25), Gaussian smearing of 0.02 eV and a dipole correction. Each gas is one molecule in a box, at the same cutoff. Structures were converged on r²SCAN+rVV10's own forces, to 0.03 eV/Å unless a doubt says otherwise, by our optimiser, in which a learned potential only chooses the next point. Each energy is then a single point with a search for lower electronic states, magnetic ones included. The values in HSE06-D3(BJ), rev-vdW-DF2 and RPBE are such single points on r²SCAN+rVV10's structures, and not those methods' own minima or saddles. RPBE has no dispersion term, so can put a state that dispersion binds, as it does a large adsorbed molecule, far too high.", "search": "Paths were searched with the potential PET-MAD (PET-MAD-S 1.6, learned from r²SCAN without spin), with D3(BJ) added. From 2 choices of reacting atoms it relaxed 104 poses with the bonds half made, tried to climb from 11 of them to saddles, and drove the bonds from 10 other starts, and found 19 paths, repeats included. The choices were of these sorts: BCl₂ goes to the Ge atom and Cl to the Sn atom; BCl₂ goes to the Sn atom and Cl to the Ge atom. 2 of the lowest paths were then tried in DFT. The record gives one that runs downhill from the gas if there is one, and otherwise the lowest, preferring those without side reactions. A lower path, or another reaction altogether, may exist. Any barrier between the gas and the path's start wasn't searched for in DFT.", "clusters": "A value “on a cluster” is the slab's in HSE06-D3(BJ), plus the named method's less HSE06-D3(BJ)'s on H12BCl3Ge8Sn, which is cut from each structure around the reacting atoms, with H on its 12 cut bonds. A gas is its own cluster. Those runs are our DFT code's, all-electron and scalar-relativistic, with the functionals in x2c-TZVPPall with added diffuse functions, and with no counterpoise correction. Whatever the cluster leaves out, such as most of a molecule's binding by dispersion, stays the hybrid's. As a test of the cut, the change from r²SCAN+rVV10 to HSE06-D3(BJ) in the reaction energy differs by 0.06 eV between cluster and slab, or 4% of that value.", "zero_point_terms": "They are harmonic, from the vibrations of 10 atoms at and around the reacting bonds, with all the others held. Each is for r²SCAN+rVV10's own states, and needn't suit a method whose value is between others.", "warnings": "The optimiser's points go through the program's interface for dynamics, which can warn of a trajectory's energy whenever the search jumps to an unrelated structure. A real change of electronic state at a given structure shows against its single point, and is then listed as a doubt."}, "known_errors": ["This sort of step missed our check against measurements. Against 3 measured activation energies of hydrides' and HCl's sticking on Si(001) and Ge(001), with zero-point terms added and the lowest of our mechanisms for each, r²SCAN+rVV10 was off by 0.33 eV on average (98% of their mean size), and too low in each. On the same structures the error was 0.26 eV (77%) in HSE06-D3(BJ), 0.21 eV (62%) in rev-vdW-DF2, 0.19 eV (57%) in RPBE. An apparent activation energy of sticking is only a rough measure of the saddle's energy from the gas.", "In 94 random steps of this kind, a second search with two to four times the tries found a path more than 0.1 eV lower, or one with no barrier, in 6, where barriers averaged 1.0 eV. Six slower ones hadn't ended, and neither search can find a mechanism that wasn't among its routes.", "On our structures, mostly of non-metals, VASP's single points repeated 133 of r²SCAN+rVV10's barriers to 0.008 eV on average (1% of their mean size), and 159 reaction energies to 0.012 eV (1%). A finer k-mesh moved such values by under 0.01 eV on average (under 1%), and by 0.17 eV at most.", "Energies are electronic ones, extrapolated to no smearing, with no zero-point, thermal or entropy terms and no spin–orbit coupling. They hold for this slab and coverage, and the slab's size wasn't varied for this case."], "reacting_bonds": {"site_and_mechanism": "BCl₂ goes to the Ge atom and Cl to the Sn atom", "bonds_to_form": ["B159–Ge11", "Cl160–Sn12"], "bonds_to_break": ["B159–Cl160"]}, "outcome": "No barrier was found along this path. DFT followed it downhill to the reacted state. It starts 0.73 eV below the reactants apart, with the gas's nearest atom 2.1 Å from one of the surface's. That took a rough scan of the bonds' lengths out of a shallow minimum, which rose by no more than 0.04 eV.", "values": [{"quantity": "barrier from the path's start to its end", "definition": "No saddle was found, in r²SCAN+rVV10. The other methods didn't test that.", "eV": {"r²SCAN+rVV10": 0.0}}, {"quantity": "adsorption energy", "definition": "The energy of the path's start less that of the reactants apart. It's negative where the gas binds. In that state Ge11–B159 formed already, though none of the step's bonds has parted. Only places near the reacting sites were searched.", "eV": {"r²SCAN+rVV10": -0.73, "HSE06-D3(BJ)": -0.86, "rev-vdW-DF2": -0.52, "RPBE": 0.26, "ωB97M-V on a cluster": -0.77}, "agreement": "The slab's 3 methods with dispersion agree on the sign, and span 0.34 eV, or 47% of r²SCAN+rVV10's value. RPBE, without dispersion, has the opposite sign to r²SCAN+rVV10.", "zero_point_term_to_add_eV": {"r²SCAN+rVV10": 0.01}}, {"quantity": "reaction energy", "definition": "The energy of the path's end less that of the reactants apart. It's negative where the step releases energy. The product is the minimum in which this path ends, and may not be the lowest.", "eV": {"r²SCAN+rVV10": -1.48, "HSE06-D3(BJ)": -1.57, "rev-vdW-DF2": -1.08, "RPBE": -0.54, "ωB97M-V on a cluster": -1.6}, "agreement": "The slab's 3 methods with dispersion agree on the sign, and span 0.49 eV, or 33% of r²SCAN+rVV10's value. RPBE, without dispersion, has the same sign as r²SCAN+rVV10.", "zero_point_term_to_add_eV": {"r²SCAN+rVV10": 0.01}}], "states": {"about": "All of these are r²SCAN+rVV10's, unless a key names another method. An atom's number is its place in the cell, and a bonded neighbour is any atom within about 1.3 times the sum of the covalent radii, which at a saddle can be a mere contact. Energies count from the surface before the step, with any arriving gas far away. Bader's charges are left out where their basins were doubtful, and on a slab with covalent bonds between like atoms, where their signs can mislead. Löwdin's are on another scale, and are too positive by the electrons that their orbitals miss, as their mean shows. A slab's gap and edges are those of the whole thin slab at its k-points, surface states and underside included, so they aren't the material's own. Those points omit Γ, so they can overstate even the slab's gap, and serve only to compare states. Where a molecule has no bound empty level, its LUMO is a state of its box. The dipole is the whole cell's, and is positive where its positive end is on top.", "in_order": [{"state": "the surface before the step", "is": "a minimum", "bonded_neighbours_Å": {"Ge11": "Ge23 2.43, Ge27 2.43, Sn12 2.73", "Sn12": "Ge28 2.71, Ge24 2.71, Ge11 2.73"}, "loewdin_charges_e": {"Ge11": 0.16, "Sn12": 0.08, "mean of all atoms": 0.03}, "gap_eV": {"r²SCAN+rVV10": 1.06, "HSE06-D3(BJ)": 1.44}, "band_edges_from_the_vacuum_eV": {"r²SCAN+rVV10": {"highest_filled": -5.06, "lowest_empty": -4.01}, "HSE06-D3(BJ)": {"highest_filled": -5.22, "lowest_empty": -3.78}}, "dipole_e_Å": 0.17}, {"state": "the arriving gas", "is": "a molecule of BCl₃", "lengths_Å": {"B159–Cl160": 1.74}, "bonded_neighbours_Å": {"B159": "Cl160 1.74, Cl161 1.74, Cl162 1.74", "Cl160": "B159 1.74"}, "loewdin_charges_e": {"B159": 0.2, "Cl160": 0.01, "mean of all atoms": 0.06}, "homo_lumo_gap_eV": {"r²SCAN+rVV10": 5.6, "HSE06-D3(BJ)": 6.52}}, {"state": "the path's start", "is": "a minimum", "energy_eV": -0.73, "lengths_Å": {"B159–Ge11": 2.13, "Cl160–Sn12": 4.35, "B159–Cl160": 1.82}, "bonded_neighbours_Å": {"Ge11": "B159 2.13, Ge27 2.45, Ge23 2.46, Sn12 2.69", "Sn12": "Ge24 2.60, Ge28 2.60, Ge11 2.69", "B159": "Cl160 1.82, Cl161 1.85, Cl162 1.85, Ge11 2.13", "Cl160": "B159 1.82"}, "loewdin_charges_e": {"Ge11": 0.12, "Sn12": 0.45, "B159": -0.02, "Cl160": -0.13, "mean of all atoms": 0.03}, "gap_eV": {"r²SCAN+rVV10": 0.91, "HSE06-D3(BJ)": 1.27}, "dipole_e_Å": -0.52}, {"state": "the path's end", "is": "a minimum", "energy_eV": -1.48, "lengths_Å": {"B159–Ge11": 2.04, "Cl160–Sn12": 2.37, "B159–Cl160": 4.36}, "bonded_neighbours_Å": {"Ge11": "B159 2.04, Ge27 2.44, Ge23 2.46, Sn12 2.68", "Sn12": "Cl160 2.37, Ge24 2.61, Ge28 2.61, Ge11 2.68", "B159": "Cl161 1.74, Cl162 1.75, Ge11 2.04", "Cl160": "Sn12 2.37"}, "loewdin_charges_e": {"Ge11": 0.02, "Sn12": 0.56, "B159": 0.02, "Cl160": -0.34, "mean of all atoms": 0.03}, "gap_eV": {"r²SCAN+rVV10": 1.77, "HSE06-D3(BJ)": 2.17}, "dipole_e_Å": -0.14}]}, "structures": {"about": "Positions in Å of the reacting groups and the atoms that hold them, with the vacuum along +z. The slab is periodic in its plane, so two bonded atoms may be printed a cell apart. The minima and saddles are r²SCAN+rVV10's.", "the path's start": "Ge11 8.35 8.00 15.51; Sn12 11.02 8.00 15.21; Ge23 8.07 6.02 14.09; Ge24 11.95 5.87 14.06; Ge27 8.07 9.99 14.09; Ge28 11.95 10.13 14.06; B159 7.31 8.02 17.38; Cl160 8.51 8.05 18.75; Cl161 6.28 6.48 17.35; Cl162 6.26 9.54 17.30", "the path's end": "Ge11 8.54 8.02 15.39; Sn12 11.22 8.00 15.45; Ge23 8.10 5.99 14.08; Ge24 11.92 5.89 14.07; Ge27 8.09 10.02 14.06; Ge28 11.92 10.10 14.07; B159 7.70 8.01 17.25; Cl160 12.04 8.02 17.67; Cl161 8.12 6.76 18.40; Cl162 6.56 9.26 17.71"}, "run_times": ["relaxations with the learned potential PET-MAD and D3(BJ) (158 atoms): 48 s on 8 vCPUs (AMD EPYC).", "r²SCAN+rVV10 relaxation in our DFT code, with the learned potential PET-MAD choosing the steps, 5 runs (158 to 162 atoms): 89 to 998 s each on 16 vCPUs (AMD EPYC, Intel Xeon).", "r²SCAN+rVV10 single point in our DFT code, with a search for lower electronic states, 7 runs (158 to 162 atoms): 179 to 821 s each on 16 vCPUs (AMD EPYC, Intel Xeon).", "search for the step's paths with the learned potential PET-MAD and D3(BJ) (162 atoms): 1,417 s on 16 vCPUs (Intel Xeon).", "r²SCAN+rVV10 relaxation of a molecule in our DFT code, with the learned potential PET-MAD choosing the steps (4 atoms): 14 s on 8 vCPUs (AMD EPYC).", "r²SCAN+rVV10 single point of a molecule in our DFT code, with a search for lower electronic states (4 atoms): 15 s on 8 vCPUs (AMD EPYC).", "r²SCAN+rVV10 search for saddles and their ends in our DFT code, with the learned potential PET-MAD choosing the steps (162 atoms): 10,817 s on 16 vCPUs (Intel Xeon).", "rev-vdW-DF2 single point of a molecule in our DFT code, with a search for lower electronic states (4 atoms): 17 s on 8 vCPUs (AMD EPYC).", "RPBE single point of a molecule in our DFT code, with a search for lower electronic states (4 atoms): 9 s on 8 vCPUs (AMD EPYC).", "HSE06-D3(BJ) single point of a molecule in our DFT code, with a search for lower electronic states (4 atoms): 21 s on 8 vCPUs (AMD EPYC).", "rev-vdW-DF2 single point in our DFT code, with a search for lower electronic states (158 atoms): 492 s on 16 vCPUs (Intel Xeon).", "RPBE single point in our DFT code, with a search for lower electronic states (158 atoms): 522 s on 16 vCPUs (Intel Xeon).", "HSE06-D3(BJ) single point in our DFT code, with a search for lower electronic states (158 atoms): 45 s on one H100.", "rev-vdW-DF2 single points on 2 structures in our DFT code, with a search for lower electronic states (162 atoms): 751 s on 16 vCPUs (Intel Xeon).", "RPBE single points on 2 structures in our DFT code, with a search for lower electronic states (162 atoms): 865 s on 16 vCPUs (Intel Xeon).", "HSE06-D3(BJ) single points on 2 structures in our DFT code, with a search for lower electronic states (162 atoms): 81 s on one H100.", "r²SCAN+rVV10 force constants by finite differences in our DFT code, 3 runs (158 to 162 atoms): 1,875 to 4,099 s each on 16 vCPUs (AMD EPYC, Intel Xeon).", "r²SCAN+rVV10 force constants by finite differences in our DFT code (4 atoms): 60 s on 8 vCPUs (AMD EPYC).", "single points of a molecule or a capped cluster in HSE06-D3(BJ), ωB97M-V, r²SCAN+rVV10, in a triple-zeta basis, in our DFT code, 2 runs (4 to 21 atoms): 8 to 40 s each on 8 vCPUs (AMD EPYC).", "single points of a molecule or a capped cluster in HSE06-D3(BJ), ωB97M-V, r²SCAN+rVV10, in a triple-zeta basis, in our DFT code, 2 runs (25 atoms): 39 to 61 s each on 16 vCPUs (AMD EPYC, Intel Xeon)."]}